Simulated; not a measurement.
{"formula": "Tl3VSe4", "space_group": "I-43m", "property": "point defect", "of": {"defect": "interstitial H"}, "method": {"name": "r²SCAN+rVV10 supercell at one k-point, searched from several starting structures in PBEsol, corrected for its size, and set against HSE06's band edges", "program": "VASP 6.6.1, with our DFT code for the band edges and the permittivity, and pydefect 0.10.1 for the correction"}, "notes": ["Charges from +1 to −1 were calculated, in a supercell of 48 atoms whose images lie 10.9 Å apart. There, at one mean-value k-point, away from Γ, VASP relaxed ten defect structures with PBEsol, and then, with r²SCAN+rVV10, the best at each charge that the defect held. A relaxation stops, often at its first step in the second functional, once it is predicted to gain under 4 meV more in the first or 8 meV in the second, and that gain is counted. One that runs out of steps may have up to 50 meV left. The size correction (after Kumagai and Oba) uses a static permittivity of 21.", "H₂ is taken as no richer than at 1000 K and 1 bar, and all else is at 0 K.", "The remaining notes are on the crystal's structure and ground state.", "The gap in r²SCAN+rVV10 is typically 20 to 30% too narrow, by our tests."], "caution": "Some of these results are doubtful; see the notes after them.", "values": {"host_band_gap_eV": 2.3, "stable_charges": [1, 0, -1], "transition_levels": [{"charges": "+1/0", "above_valence_band_eV": 1.39, "below_conduction_band_eV": 0.92}, {"charges": "0/-1", "above_valence_band_eV": 1.98, "below_conduction_band_eV": 0.32}], "formation_energy_with_fermi_level_at_valence_band_top_eV": {"+1": 0.25, "0": 1.63, "-1": 3.62}, "formation_energy_with_fermi_level_in_mid_gap_eV": 1.4, "growth_for_these_energies": {"favours_the_defect": "most", "chemical_potentials_from_elements_at_0_K_eV": {"H": -0.71}, "in_equilibrium_with": ["H₂ gas at 1000 K and 1 bar"]}, "unpaired_electrons": {"+1": 0, "0": 1, "-1": 0}, "capture_of_a_carrier": {"charge_before": 0, "captures": "hole", "zero_phonon_line_eV": 1.39, "relaxation_energy_eV": 0.35, "mean_phonon_energy_meV": 47, "huang_rhys_factor": null, "classical_barrier_to_nonradiative_capture_eV": 0.75, "emission_peak_if_radiative_eV": 1.03, "emission_width_at_300_K_eV": 0.36}}, "structure": {"cell": {"a": 7.729}, "sites": [["Tl", "6b", 0, 0.5, 0.5], ["V", "2a", 0, 0, 0], ["Se", "8c", 0.1703, 0.1703, 0.1703]], "relaxed_in": "r²SCAN+rVV10", "starting_structure": "a calculated one from the Materials Project"}, "ground_state": {"method": "r²SCAN+rVV10", "program": "our DFT code", "energy_above_hull_meV_per_atom": 0, "magnetic_order": "none"}, "notes_on_the_results": {"notes": ["Aligned by the mean electrostatic potential, HSE06's valence-band top lies 0.17 eV below r²SCAN+rVV10's, and its conduction-band bottom 0.37 eV above r²SCAN+rVV10's, whose gap is 1.76 eV with the supercell's settings. These values leave out spin–orbit coupling, which narrows the ground state's gap by 0.02 eV. Unless it is said below, a deep level stays put while those edges move, so its depth changes by that edge's shift.", "At a charge of +1, it has 1 Se at 1.48 Å. At a charge of 0, with one unpaired electron and 76% of the atoms' spin on one V, it has 1 Se at 1.47 Å. At a charge of −1, it has 1 V at 1.63 Å.", "At a charge of 0 the defect can capture a hole from the valence-band top, which frees 1.39 eV. The atoms then move, by 4.4 amu^½ Å in mass-weighted distance, and give 0.35 eV to phonons, so the emission peaks at 1.03 eV. Of that relaxation, 0.11 eV is the correction for the cell's size, mostly for the ions' polarisation beyond it. The motion and its forces are only those within the cell. By the forces that set off that motion, the phonons' mean energy is 47 meV, and so the Huang–Rhys factor is 7.6. That makes the band 0.30 eV wide at half its height in the cold, and 0.36 eV at 300 K. The two states' parabolas cross 0.75 eV up, which is the classical barrier to capture without light. Any error in HSE06's gap passes into these energies. Stiff modes rule the phonons' mean energy, and far softer ones the atoms' motion, so that Huang–Rhys factor can't be trusted. In our tests in GaN, this method's emission peaks were 0.15 to 0.9 eV too low.", "The level (0/−1) lies inside r²SCAN's own conduction band, and would leave the gap if it moved with that edge to HSE06's. Only its likeliest places were calculated, so a lower one may have been missed. Only the nearest neighbours are listed, so longer bonds may be left out."], "on_the_method": {"known_error": "This sort of defect wasn't checked systematically, but donors' levels deeper than 0.1 eV were 0.4 eV from measured ones on average, and anion vacancies' 0.6 eV; formation energies were 0.5 eV off for Schottky and Frenkel pairs, nearly all in halides, and a like calculation of neutral oxygen vacancies was 0.8 eV off."}}, "run_times": {"this_property": ["Our DFT code, r²SCAN single point, 2 runs (8 atoms): 6 s (4×4×4 k-mesh) and 10 s (6×6×6 k-mesh) on 4 vCPUs (AMD EPYC).", "Our DFT code, r²SCAN single point with band energies, 2 runs (8 atoms, 4×4×4 k-mesh): 10 s (bands at 19 k-points) and 11 s (bands at 7 k-points) on 4 vCPUs (AMD EPYC).", "Our DFT code, HSE06 single point (8 atoms, 4×4×4 k-mesh): 25 s on 16 vCPUs (Intel Xeon).", "Our DFT code, r²SCAN single point with band energies (8 atoms, 5×5×5 k-mesh, bands at 4 k-points): 14 s on 4 vCPUs (Intel Xeon).", "Our DFT code, r²SCAN DFPT Γ-point phonons, permittivity and Born charges with their ground state (8 atoms, 4×4×4 k-mesh, further k-points of its own for the field's response): 1.7 min on 4 vCPUs (Intel Xeon).", "pydefect, finite-size charge corrections, 12 runs: 1 to 2 s each on 4 vCPUs (AMD EPYC), summing to 13 s.", "Its runs, timed or not, include those on the perfect crystal, and any on an element, but not those behind its hull of competing phases."]}}